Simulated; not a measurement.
{"formula": "Al(OH)2Br·2H2O", "space_group": "C2/c", "property": "electric field gradients and quadrupole couplings", "method": {"name": "r²SCAN+rVV10", "program": "dft", "known_error": "In our tests on 74 crystals, 83 quadrupole couplings of various elements lay typically 10% from the measured ones, and within 25% four times in five, though small ones can be far off."}, "notes": ["The gradients are for atoms at rest. Vzz is the tensor's principal value of largest size. A coupling is the size of eQVzz/h, for the isotope's tabulated quadrupole moment Q (Stone, IAEA, INDC(NDS)-0833, 2021). A site's number counts its element's sites in the structure's order.", "Our tests had no ²H. Where water or a CH₃, NH₃ or NH₄ group turns, a measured coupling is an average, and can be far smaller.", "The remaining notes are on the crystal's structure and ground state.", "The gap in r²SCAN+rVV10 is typically 20 to 30% too narrow, by our tests."], "values": {"sites": {"Al": {"Vzz_1e21_V_per_m2": -1.48, "asymmetry": 0.5, "isotope": "27Al", "quadrupole_coupling_size_MHz": 5.25, "highest_NQR_line_MHz": 1.51}, "O1": {"Vzz_1e21_V_per_m2": 12.4, "asymmetry": 0.59, "isotope": "17O", "quadrupole_coupling_size_MHz": 7.69, "highest_NQR_line_MHz": 2.18}, "O2": {"Vzz_1e21_V_per_m2": -15.0, "asymmetry": 0.61, "isotope": "17O", "quadrupole_coupling_size_MHz": 9.29, "highest_NQR_line_MHz": 2.62}, "H1": {"Vzz_1e21_V_per_m2": 3.52, "asymmetry": 0.14, "isotope": "2H", "quadrupole_coupling_size_MHz": 0.243, "highest_NQR_line_MHz": 0.191}, "H2": {"Vzz_1e21_V_per_m2": 4.24, "asymmetry": 0.06, "isotope": "2H", "quadrupole_coupling_size_MHz": 0.293, "highest_NQR_line_MHz": 0.224}, "H3": {"Vzz_1e21_V_per_m2": 3.68, "asymmetry": 0.13, "isotope": "2H", "quadrupole_coupling_size_MHz": 0.254, "highest_NQR_line_MHz": 0.199}, "Br": {"Vzz_1e21_V_per_m2": -3.0, "asymmetry": 0.78, "Vzz_axis": "along b", "isotope": "79Br", "quadrupole_coupling_size_MHz": 22.4, "highest_NQR_line_MHz": 12.3}}}, "structure": {"cell": {"a": 9.068, "b": 13.169, "c": 5.142, "beta": 122.93}, "sites": [["Al", "4e", 0, 0.0502, 0.25], ["O", "8f", 0.1312, 0.0403, 0.6764], ["O", "8f", 0.1448, 0.1639, 0.2708], ["H", "8f", 0.0902, 0.2162, 0.1094], ["H", "8f", 0.2387, 0.0741, 0.8272], ["H", "8f", 0.2424, 0.3507, 0.7038], ["Br", "4e", 0, 0.6553, 0.25]], "relaxed_in": "r²SCAN+rVV10", "starting_structure": "a calculated one from the Alexandria database"}, "ground_state": {"method": "r²SCAN+rVV10", "program": "dft", "energy_above_hull_meV_per_atom": 3, "magnetic_order": "none"}, "notes_on_the_results": {"notes": ["By Löwdin's projections, Br's p orbital along the axis of Vzz holds 1.89 electrons, and the two across it 1.86 each on average. These counts move charge from anions to cations, so they compare only between sites with like neighbours, and to about 0.03 electron. In our tests an imbalance of under 0.2 electron followed the gradient poorly."]}, "run_times": {"this_property": ["r²SCAN+rVV10 single point with electric field gradients (24 atoms, 160 k-points): 16 s on 16 vCPUs (Intel Xeon).", "r²SCAN+rVV10 single point (24 atoms, 160 k-points): 21 s on 16 vCPUs (Intel Xeon).", "Together these used 9.9 vCPU-minutes."]}}